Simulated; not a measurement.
{"formula": "Ba2GaSe4", "space_group": "P2_1/c", "property": "the gap and the moments in a hybrid functional", "method": {"name": "a hybrid functional, starting from the crystal as relaxed in r²SCAN+rVV10", "program": "dft", "settings": {"hybrid": "r2SCAN0"}, "run_in": "r²SCAN0", "as_run": ["The DFT code calculated the crystal as relaxed in r²SCAN+rVV10, with no atom moved, in r²SCAN0, which has 25% exact exchange at every range, with the rest of exchange and correlation from r²SCAN."], "in_general": "Bands and any moments are made self-consistent in the hybrid from the ground state's magnetic order, with atoms held and without spin–orbit coupling. The less a crystal screens, the more exact exchange it needs. In our tests against 125 nonmagnetic solids' measured gaps, HSE06 was mostly nearer where PBE0 gave under 5 eV, which averaged 0.5 too wide. PBE0 was nearer above. Beyond 6.5 eV both fell short. The DFT code gives the levels and the moments, and our own scripts find the band edges among them."}, "notes": ["The DFT code calculated the crystal as relaxed in r²SCAN+rVV10, with no atom moved, in r²SCAN0, which has 25% exact exchange at every range, with the rest of exchange and correlation from r²SCAN."], "values": {"band_gap_by_r²SCAN0_in_eV": 2.77}, "structure": {"cell": {"a": 13.229, "b": 6.438, "c": 20.62, "beta": 104.36}, "sites": [["Ba", "4e", 0.0264, 0.2316, 0.1873], ["Ba", "4e", 0.1188, 0.2373, 0.4621], ["Ba", "4e", 0.3534, 0.7437, 0.451], ["Ba", "4e", 0.3929, 0.2353, 0.2839], ["Ga", "4e", 0.1964, 0.6826, 0.6], ["Ga", "4e", 0.3858, 0.1767, 0.5982], ["Se", "4e", 0.0809, 0.7264, 0.1653], ["Se", "4e", 0.1092, 0.7355, 0.4823], ["Se", "4e", 0.1868, 0.049, 0.3255], ["Se", "4e", 0.1879, 0.0795, 0.8248], ["Se", "4e", 0.2289, 0.1893, 0.1261], ["Se", "4e", 0.3727, 0.6953, 0.1161], ["Se", "4e", 0.3844, 0.2461, 0.4852], ["Se", "4e", 0.4571, 0.7354, 0.3214]], "relaxed_in": "r²SCAN+rVV10", "starting_structure": "a calculated one from the Materials Project"}, "notes_on_the_results": {"notes": ["Band gap (r²SCAN0): 2.77 eV, direct, at the zone-boundary point k = (0, 0.5, 0). r²SCAN+rVV10's own gap is 1.29 eV, and direct. Here k is in the reciprocal axes of the conventional cell."]}, "run_times": {"this_calculation": ["r²SCAN0 single point with band energies (56 atoms, 4 k-points, bands at 1 k-point): 80 s on 32 vCPUs (AMD EPYC)."]}}